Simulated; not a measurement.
{"formula": "C6H10BaNiO11", "space_group": "Cc", "property": "electric field gradients and quadrupole couplings", "method": {"name": "r²SCAN+U+rVV10 (U = 2.4 eV on Ni)", "program": "our DFT code", "known_error": "In our tests on 74 crystals, none a known magnet or with a U, 83 quadrupole couplings lay typically 10% from the measured ones, but small ones can be far off, and in four salts with nearly degenerate d orbitals Fe's Mössbauer splittings were mostly 1.6 to 3 times too large."}, "notes": ["The gradients are for atoms at rest. Vzz is the tensor's principal value of largest size. A coupling is the size of eQVzz/h, for the isotope's tabulated quadrupole moment Q (Stone, IAEA, INDC(NDS)-0833, 2021). A site's number counts its element's sites in the structure's order.", "The gradient at Ni is less sure than the known error says. In our repeats of gradients over 0.3 × 10²¹ V/m² that passed our other checks, our DFT code's and VASP's sizes differed by over a quarter at 17 of 48 sites of Ni and 12 of 44 of Ir, against 4% of all others.", "The gradients are those of the magnetic state, whose order, uneven filling of the orbitals or slight distortion can give a site a gradient or an asymmetry that the structure's symmetry forbids. Where it makes a site's atoms differ, the largest is given. An NQR line leaves out the hyperfine field of that order, which would split it.", "Our tests had no ²H. Where water or a CH₃, NH₃ or NH₄ group turns, a measured coupling is an average, and can be far smaller.", "The remaining notes are on the crystal's structure and ground state.", "In our tests on oxides of divalent Mn or Ni, the gap in r²SCAN with a U was mostly too narrow, by up to 1.8 eV.", "r²SCAN+U+rVV10 can choose the wrong magnetic order, or give one to a crystal that really has none."], "caution": "Some of these results are doubtful; see the notes after them.", "values": {"sites": {"Ba": {"Vzz_1e21_V_per_m2": -4.59, "asymmetry": 0.77, "isotope": "137Ba", "quadrupole_coupling_size_MHz": 26.2, "highest_NQR_line_MHz": 14.3}, "Ni": {"Vzz_1e21_V_per_m2": -1.44, "asymmetry": 0.76, "isotope": "61Ni", "quadrupole_coupling_size_MHz": 5.62, "highest_NQR_line_MHz": 3.07}, "H1": {"Vzz_1e21_V_per_m2": 3.61, "asymmetry": 0.1, "isotope": "2H", "quadrupole_coupling_size_MHz": 0.25, "highest_NQR_line_MHz": 0.193}, "H2": {"Vzz_1e21_V_per_m2": 3.13, "asymmetry": 0.1, "isotope": "2H", "quadrupole_coupling_size_MHz": 0.216, "highest_NQR_line_MHz": 0.168}, "H3": {"Vzz_1e21_V_per_m2": 2.75, "asymmetry": 0.01, "isotope": "2H", "quadrupole_coupling_size_MHz": 0.19, "highest_NQR_line_MHz": 0.143}, "H4": {"Vzz_1e21_V_per_m2": 2.98, "asymmetry": 0.12, "isotope": "2H", "quadrupole_coupling_size_MHz": 0.206, "highest_NQR_line_MHz": 0.161}, "H5": {"Vzz_1e21_V_per_m2": 2.82, "asymmetry": 0.02, "isotope": "2H", "quadrupole_coupling_size_MHz": 0.195, "highest_NQR_line_MHz": 0.147}, "H6": {"Vzz_1e21_V_per_m2": 3.11, "asymmetry": 0.12, "isotope": "2H", "quadrupole_coupling_size_MHz": 0.215, "highest_NQR_line_MHz": 0.168}, "H7": {"Vzz_1e21_V_per_m2": 2.79, "asymmetry": 0.05, "isotope": "2H", "quadrupole_coupling_size_MHz": 0.193, "highest_NQR_line_MHz": 0.147}, "H8": {"Vzz_1e21_V_per_m2": 3.58, "asymmetry": 0.1, "isotope": "2H", "quadrupole_coupling_size_MHz": 0.248, "highest_NQR_line_MHz": 0.192}, "H9": {"Vzz_1e21_V_per_m2": 2.68, "asymmetry": 0.03, "isotope": "2H", "quadrupole_coupling_size_MHz": 0.185, "highest_NQR_line_MHz": 0.141}, "H10": {"Vzz_1e21_V_per_m2": 2.87, "asymmetry": 0.13, "isotope": "2H", "quadrupole_coupling_size_MHz": 0.198, "highest_NQR_line_MHz": 0.155}, "C1": {"Vzz_1e21_V_per_m2": 3.83, "asymmetry": 0.32}, "C2": {"Vzz_1e21_V_per_m2": -0.85, "asymmetry": 0.21}, "C3": {"Vzz_1e21_V_per_m2": 3.74, "asymmetry": 0.25}, "C4": {"Vzz_1e21_V_per_m2": 3.85, "asymmetry": 0.29}, "C5": {"Vzz_1e21_V_per_m2": -0.66, "asymmetry": 0.68}, "C6": {"Vzz_1e21_V_per_m2": 3.92, "asymmetry": 0.29}, "O1": {"Vzz_1e21_V_per_m2": -11.4, "asymmetry": 0.84, "Vzz_axis": "at 89° to the line to its nearest atom, an H", "isotope": "17O", "quadrupole_coupling_size_MHz": 7.09, "highest_NQR_line_MHz": 1.92}, "O2": {"Vzz_1e21_V_per_m2": -12.3, "asymmetry": 0.5, "Vzz_axis": "at 90° to its shortest bond (to C)", "isotope": "17O", "quadrupole_coupling_size_MHz": 7.62, "highest_NQR_line_MHz": 2.19}, "O3": {"Vzz_1e21_V_per_m2": -11.6, "asymmetry": 0.87, "Vzz_axis": "at 82° to the line to its nearest atom, an H", "isotope": "17O", "quadrupole_coupling_size_MHz": 7.19, "highest_NQR_line_MHz": 1.94}, "O4": {"Vzz_1e21_V_per_m2": -12.2, "asymmetry": 0.82, "Vzz_axis": "at 87° to its shortest bond (to C)", "isotope": "17O", "quadrupole_coupling_size_MHz": 7.52, "highest_NQR_line_MHz": 2.05}, "O5": {"Vzz_1e21_V_per_m2": -10.8, "asymmetry": 0.98, "isotope": "17O", "quadrupole_coupling_size_MHz": 6.69, "highest_NQR_line_MHz": 1.78}, "O6": {"Vzz_1e21_V_per_m2": -12.9, "asymmetry": 0.51, "Vzz_axis": "at 89° to its shortest bond (to C)", "isotope": "17O", "quadrupole_coupling_size_MHz": 8.0, "highest_NQR_line_MHz": 2.29}, "O7": {"Vzz_1e21_V_per_m2": 10.4, "asymmetry": 0.93, "Vzz_axis": "towards a neighbouring C", "isotope": "17O", "quadrupole_coupling_size_MHz": 6.42, "highest_NQR_line_MHz": 1.72}, "O8": {"Vzz_1e21_V_per_m2": -12.4, "asymmetry": 0.8, "Vzz_axis": "at 83° to the line to its nearest atom, an H", "isotope": "17O", "quadrupole_coupling_size_MHz": 7.69, "highest_NQR_line_MHz": 2.1}, "O9": {"Vzz_1e21_V_per_m2": -10.8, "asymmetry": 0.82, "Vzz_axis": "at 86° to its shortest bond (to C)", "isotope": "17O", "quadrupole_coupling_size_MHz": 6.71, "highest_NQR_line_MHz": 1.83}, "O10": {"Vzz_1e21_V_per_m2": -13.6, "asymmetry": 0.45, "Vzz_axis": "at 88° to its shortest bond (to C)", "isotope": "17O", "quadrupole_coupling_size_MHz": 8.39, "highest_NQR_line_MHz": 2.43}, "O11": {"Vzz_1e21_V_per_m2": -13.0, "asymmetry": 0.55, "Vzz_axis": "at 89° to its shortest bond (to C)", "isotope": "17O", "quadrupole_coupling_size_MHz": 8.04, "highest_NQR_line_MHz": 2.29}}}, "structure": {"cell": {"a": 11.979, "b": 13.852, "c": 7.086, "beta": 90.87}, "sites": [["Ba", "4a", 0.0009, 0.0872, 0.0023], ["Ni", "4a", 0.2395, 0.2536, 0.1347], ["H", "4a", 0.048, 0.3238, 0.211], ["H", "4a", 0.0678, 0.1557, 0.6008], ["H", "4a", 0.1187, 0.4316, 0.9056], ["H", "4a", 0.1226, 0.325, 0.392], ["H", "4a", 0.1584, 0.4442, 0.6654], ["H", "4a", 0.296, 0.1011, 0.9543], ["H", "4a", 0.3685, 0.0587, 0.5537], ["H", "4a", 0.3705, 0.1835, 0.8757], ["H", "4a", 0.4057, 0.0885, 0.3197], ["H", "4a", 0.445, 0.3803, 0.0756], ["C", "4a", 0.1385, 0.2972, 0.7628], ["C", "4a", 0.1705, 0.4021, 0.7935], ["C", "4a", 0.2326, 0.0744, 0.3555], ["C", "4a", 0.2907, 0.4109, 0.8629], ["C", "4a", 0.3472, 0.1045, 0.4334], ["C", "4a", 0.3657, 0.2097, 0.4832], ["O", "4a", 0.0201, 0.0985, 0.6201], ["O", "4a", 0.1201, 0.2686, 0.5981], ["O", "4a", 0.1219, 0.3434, 0.2568], ["O", "4a", 0.1324, 0.2419, 0.9058], ["O", "4a", 0.1745, 0.1334, 0.2585], ["O", "4a", 0.2027, 0.0103, 0.8886], ["O", "4a", 0.32, 0.3595, 0.0027], ["O", "4a", 0.3446, 0.1553, 0.9936], ["O", "4a", 0.3413, 0.2742, 0.3631], ["O", "4a", 0.3554, 0.4679, 0.7822], ["O", "4a", 0.4112, 0.2303, 0.6401]], "relaxed_in": "r²SCAN+U+rVV10 (U = 2.4 eV on Ni)", "starting_structure": "a measured one from the Crystallography Open Database"}, "ground_state": {"method": "r²SCAN+U+rVV10", "program": "our DFT code", "energy_above_hull_meV_per_atom": 70, "magnetic_order": "ferromagnetic", "kind_of_order_is_decided_in_this_method": false}, "notes_on_the_results": {"notes": ["By Löwdin's projections, O10's p orbital along the axis of Vzz holds 1.82 electrons, and the two across it 1.50 each on average; O11's p orbital along the axis of Vzz holds 1.82 electrons, and the two across it 1.51 each on average; O6's p orbital along the axis of Vzz holds 1.81 electrons, and the two across it 1.50 each on average. These counts move charge from anions to cations, so they compare only between sites with like neighbours, and to about 0.03 electron. In our tests such counts followed large changes of a gradient, but not always those of about 10%.", "Where the asymmetry is near 1, Vzz's sign and axis say little.", "The remaining notes are on the crystal's structure and ground state.", "The magnetic order is undecided, since the lowest states are too close to rank with confidence."]}, "run_times": {"this_property": ["Our DFT code, r²SCAN+U+rVV10 single point with electric field gradients (58 atoms, 64 k-points, spin-polarised): 2.8 min on 16 vCPUs (AMD EPYC).", "Our DFT code, r²SCAN+U+rVV10 single point (58 atoms, 64 k-points, spin-polarised): 2.9 min on 16 vCPUs (AMD EPYC).", "Together these used 90 vCPU-minutes."]}}